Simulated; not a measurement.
{"formula": "ScNiP2", "space_group": "P4/nmm", "property": "orbital make-up of the electronic states", "method": {"name": "r²SCAN, with Löwdin's projections of the states", "program": "our DFT code", "known_error": "In our tests on 61 crystals, our DFT code and VASP agreed within 0.05 eV on a centre and 1 point on a share nine times in ten, but another choice of orbitals often changes a share by 10 to 60% of itself, and typically moves a centre by 0.1 eV, or by 0.3 for an early metal's d and 0.7 for a metal's p."}, "notes": ["Our DFT code projects the states on free atoms' orbitals, made orthogonal by Löwdin's method, and our own script averages over energy, so counts and shares are approximate.", "A shell's centre is the mean energy of the middle 80% of its filled states, over all its element's atoms, and its marks are the means around their 10% and 90% points. Its count includes its share of the bonds, so a formally empty shell has one too.", "Energies are from the Fermi level, and states are counted down to −12 eV, or −17 for Sc 3d and P 3p. A shell may have gaps between its marks, so its centre is a mean and needn't be a level. Weight in a distant band can pull a mark far out, and the centre too.", "Densities of states are of both spins, and are converged to about 5%, except beside narrow peaks and in dips. Those at the Fermi level are averaged over about 0.1 eV, so beside a steep edge they take in its tail.", "The rest of the states lies in shells that aren't named, such as most elements' outer s, or in no orbital, as between the atoms. Most metals' empty p shells aren't projected on, so their neighbours' counts and shares take in part of that weight.", "The d shell of Sc is wide enough to take in part of the neighbours' states, so its weight in the filled states and at the Fermi level can be too high."], "caution": "The crystal's structure or ground state is in some doubt; see the notes after the results.", "values": {"filled_shells": {"Sc 3d": {"electrons_per_atom": 2.0, "centre_eV": -2.82, "lower_mark_eV": -8.6, "upper_mark_eV": -0.4}, "Ni 3d": {"electrons_per_atom": 8.9, "centre_eV": -2.62, "lower_mark_eV": -4.9, "upper_mark_eV": -0.8}, "P 3p": {"electrons_per_atom": 3.7, "centre_eV": -4.29, "lower_mark_eV": -7.5, "upper_mark_eV": -1.3}}, "states_at_the_fermi_level_per_eV_per_atom": 0.63, "mean_states_per_eV_per_atom_in_ranges_from_the_fermi_level": {"−1.5 to 0 eV": 0.53, "−0.3 to 0 eV": 0.73, "0 to 0.3 eV": 0.57, "0 to 1.5 eV": 0.32}, "shares_at_the_fermi_level_percent": {"Ni 3d": 43, "P 3p": 29, "Sc 3d": 21, "the rest": 7}, "states_at_the_fermi_level_per_eV_per_atom_of_its_element": {"Sc 3d": 0.54, "Ni 3d": 1.09, "P 3p": 0.36}}, "structure": {"origin_choice": 2, "cell": {"a": 3.609, "c": 8.938}, "sites": [["Sc", "2c", 0.25, 0.25, 0.2706], ["Ni", "2a", 0.75, 0.25, 0], ["P", "2b", 0.75, 0.25, 0.5], ["P", "2c", 0.25, 0.25, 0.8523]], "relaxed_in": "r²SCAN", "starting_structure": "a calculated one from the Alexandria database"}, "ground_state": {"method": "r²SCAN", "program": "our DFT code", "energy_above_hull_meV_per_atom": 102, "magnetic_order": "antiferromagnetic", "kind_of_order_is_decided_in_this_method": false}, "notes_on_the_results": {"notes": ["Within 1.5 eV of the Fermi level the density of states, per eV and atom and averaged over about 0.1 eV, is highest (0.84) at −0.15 eV. It stays above half of that from −0.93 to +0.28 eV. Within 1.5 eV of the Fermi level it is lowest (0.19) at +1.10 eV.", "The remaining notes are on the crystal's structure and ground state.", "The magnetic order is undecided, since the lowest states are too close to rank with confidence. DFT often gives a metal weak moments that the real one lacks, so this one's may not be real."]}, "run_times": {"this_property": ["Our DFT code, r²SCAN single point with density of states (16 atoms, 300 k-points, 1,296-point k-mesh for the density of states, spin-polarised): 96 s on 16 vCPUs (AMD EPYC)."]}}